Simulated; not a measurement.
{"formula": "Ti4Ir5Ga", "space_group": "P4/mmm", "property": "Mössbauer parameters", "of": {"nucleus": "193Ir"}, "method": {"name": "r²SCAN", "program": "dft", "known_error": "These runs use's own PAW data, which differ from the ground state's."}, "notes": ["Spin–orbit coupling is left out, which can move the gradients at and beside Ir. In our tests it moved some heavy elements' by next to nothing, and Bi's in Bi₂Se₃ by over half."], "caution": "Some of these results are doubtful; see the notes after them.", "structure": {"cell": {"a": 2.925, "c": 17.146}, "sites": [["Ti", "2g", 0, 0, 0.1014], ["Ti", "2g", 0, 0, 0.3051], ["Ir", "1c", 0.5, 0.5, 0], ["Ir", "2h", 0.5, 0.5, 0.2016], ["Ir", "2h", 0.5, 0.5, 0.4045], ["Ga", "1b", 0, 0, 0.5]], "relaxed_in": "r²SCAN", "starting_structure": "a calculated one from the Alexandria database"}, "values": {"sites": {"Ir1": {"isomer_shift_mm_per_s": 1.32, "quadrupole_splitting_mm_per_s": 1.04, "Vzz_1e21_V_per_m2": 6.73, "asymmetry": 0, "Vzz_axis": "along c"}, "Ir2": {"isomer_shift_mm_per_s": 1.33, "quadrupole_splitting_mm_per_s": 1.71, "Vzz_1e21_V_per_m2": 11.1, "asymmetry": 0, "Vzz_axis": "along c"}, "Ir3": {"isomer_shift_mm_per_s": 0.34, "quadrupole_splitting_mm_per_s": 0.53, "Vzz_1e21_V_per_m2": 3.43, "asymmetry": 0, "Vzz_axis": "along c"}}, "mean_isomer_shift_mm_per_s": 0.93}, "ground_state": {"method": "r²SCAN", "program": "dft", "energy_above_hull_meV_per_atom": 53, "magnetic_order": "none"}, "notes_on_the_results": {"notes": ["The parameters are for atoms at rest. Velocities are for the γ ray of 73 keV. The splitting has the sign of eQVzz, for the ground level's tabulated quadrupole moment Q of +751 mb (Stone, IAEA, INDC(NDS)-0833, 2021). A site's number counts its element's sites in the structure's order.", "At Ir3, a coarser mesh of k-points changes the quadrupole splitting by 0.03 mm/s.", "By Löwdin's projections in the DFT code, Ir1's d orbitals hold 7.99 electrons, and dxy + dx²−y² − (dxz + dyz)/2 − dz² is −0.08, with z along the axis of Vzz; Ir2's d orbitals hold 8.00 electrons, and dxy + dx²−y² − (dxz + dyz)/2 − dz² is −0.10, with z along the axis of Vzz; Ir3's d orbitals hold 8.06 electrons, and dxy + dx²−y² − (dxz + dyz)/2 − dz² is −0.10, with z along the axis of Vzz. These counts move charge from anions to cations, so they compare only between sites with like neighbours, and to about 0.03 electron. A positive imbalance makes Vzz more positive, but uneven p orbitals, which aren't counted, often outweigh it.", "The isomer shift is against Ir metal, from the density at the nucleus by a straight line that is fitted to the measured shifts of 7 sites. So few sites make the known error itself unsure, and five of them are complex ions, which we calculated in salts of our own choice."]}, "run_times": {"this_property": ["r²SCAN single point with electric field gradients (10 atoms, 2,646 k-points): 2.2 min on 4 vCPUs (Intel Xeon).", "r²SCAN single point with electric field gradients on a coarser k-mesh as a check (10 atoms, 1,350 k-points): 30 s on 4 vCPUs (Intel Xeon).", "r²SCAN single point (10 atoms, 576 k-points): 28 s on 4 vCPUs (AMD EPYC).", "Together these used 13 vCPU-minutes."]}}